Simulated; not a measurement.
{"formula": "Cu3SbS4", "space_group": "I-42m", "property": "Seebeck coefficient against doping and temperature", "of": {"carriers": "holes"}, "method": {"name": "Boltzmann equation at a constant relaxation time, on r²SCAN's bands with spin–orbit coupling", "program": "The DFT code and BoltzTraP2 26.3.1", "known_error": "In our tests on six undoped semimetals at 300 K, it had the wrong sign in four, and missed the measured coefficients by 9 to 177 μV/K. In later tests with the DFT code on ScAs and WSi₂, whose bands overlap by over 1 eV, it had the right signs, and missed their small coefficients by up to 7 μV/K. Our only test on a doped crystal whose bands overlap by over 0.1 eV in r²SCAN was Cu₃SbSe₄, which is really a semiconductor, and there it missed measured coefficients by up to 340 μV/K."}, "notes": ["BoltzTraP2 interpolated the bands from 610 k-points that symmetry leaves distinct, and misses further points near the edges by about 1 meV.", "Each mass is that of one parabolic band with as many holes and the same conductivity or Seebeck coefficient. Those are of the holes alone, and count the undoped crystal's own among them.", "The values without an axis are for grains of all orientations side by side.", "While one sign of carrier conducts, the coefficient depends on how the relaxation time changes with energy, and not on its length. The second set of values has scattering in proportion to the density of states, which in doped crystals missed measurements by more, nearly always falling short, and sometimes had the wrong sign. Among undoped semimetals it had the measured sign in CoSi, NbP, NbAs, TaAs and ScAs, but on r²SCAN's bands not in Fe₂VAl.", "Doping only moves the Fermi level in the static crystal's bands, which is crude at 10²¹ per cm³. Phonon drag and polarons are left out, and whether the crystal can be so doped or so heated isn't calculated.", "The remaining notes are on the crystal's structure and ground state.", "r²SCAN puts Cu's and Ag's filled d levels too high, so such a compound's gap is typically 0.6 to 1.1 eV too narrow, and can close."], "caution": "Some of these results are doubtful; see the notes after them.", "structure": {"cell": {"a": 5.371, "c": 10.741}, "sites": [["Cu", "2a", 0, 0, 0], ["Cu", "4d", 0, 0.5, 0.25], ["Sb", "2b", 0, 0, 0.5], ["S", "8i", 0.238, 0.238, 0.1317]], "relaxed_in": "r²SCAN", "starting_structure": "a measured one from the Crystallography Open Database"}, "values": {"net_doping_per_cm3": [1e+18, 1e+19, 1e+20, 1e+21], "seebeck_coefficient_microvolt_per_K": {"300 K": [32, 32, 40, 48], "600 K": [41, 42, 52, 82], "900 K": [48, 49, 57, 96]}, "seebeck_coefficient_with_scattering_by_density_of_states_microvolt_per_K": {"300 K": [-10, -9, 0, 27], "600 K": [-8, -7, -2, 32], "900 K": [-1, -1, 2, 25]}, "seebeck_coefficient_by_axis_microvolt_per_K": {"a": {"300 K": [19, 20, 29, 47], "600 K": [20, 21, 33, 78], "900 K": [23, 24, 33, 87]}, "c": {"300 K": [68, 68, 68, 50], "600 K": [107, 108, 108, 91], "900 K": [130, 130, 131, 119]}}, "conductivity_over_relaxation_time_1e18_per_ohm_m_s": {"300 K": [19, 19, 20, 41], "600 K": [24, 24, 25, 43], "900 K": [30, 30, 31, 46]}, "conductivity_over_relaxation_time_by_axis_1e18_per_ohm_m_s": {"a": {"300 K": [21, 21, 22, 42], "600 K": [27, 27, 28, 44], "900 K": [35, 35, 35, 48]}, "c": {"300 K": [15, 15, 17, 40], "600 K": [17, 18, 19, 41], "900 K": [21, 21, 23, 41]}}, "undoped_seebeck_coefficient_microvolt_per_K": {"300 K": 32, "600 K": 41, "900 K": 48}, "undoped_seebeck_coefficient_with_scattering_by_density_of_states_microvolt_per_K": {"300 K": -10, "600 K": -8, "900 K": -1}, "undoped_seebeck_coefficient_by_axis_microvolt_per_K": {"a": {"300 K": 19, "600 K": 20, "900 K": 23}, "c": {"300 K": 68, "600 K": 107, "900 K": 130}}, "undoped_conductivity_over_relaxation_time_1e18_per_ohm_m_s": {"300 K": 19, "600 K": 24, "900 K": 30}, "undoped_conductivity_over_relaxation_time_by_axis_1e18_per_ohm_m_s": {"a": {"300 K": 21, "600 K": 27, "900 K": 35}, "c": {"300 K": 15, "600 K": 17, "900 K": 21}}, "undoped_carriers_of_each_sign_per_cm3": {"300 K": 2.1e+20, "600 K": 3e+20, "900 K": 4.3e+20}, "fermi_level_below_the_valence_band_top_eV": {"300 K": [0.05, 0.06, 0.07, 0.17], "600 K": [0.04, 0.04, 0.06, 0.16], "900 K": [0.03, 0.03, 0.04, 0.15]}, "conductivity_mass_in_electron_masses": {"300 K": [0.69, 0.7, 0.7, 0.74], "600 K": [0.73, 0.73, 0.73, 0.78], "900 K": [0.79, 0.79, 0.79, 0.83]}, "seebeck_mass_in_electron_masses": {"300 K": [2.1, 2.1, 2.0, 2.1], "600 K": [2.1, 2.1, 2.1, 2.1], "900 K": [2.1, 2.1, 2.1, 2.1]}, "highest_power_factor_over_relaxation_time_1e10_W_per_m_K2_s": {"300 K": 9.7, "600 K": 29, "900 K": 42}, "doping_at_that_power_factor_per_cm3": {"300 K": 1e+21, "600 K": 1e+21, "900 K": 1e+21}, "seebeck_coefficient_at_that_power_factor_microvolt_per_K": {"300 K": 48, "600 K": 82, "900 K": 96}, "overlap_of_these_bands_eV": 0.22}, "ground_state": {"method": "r²SCAN", "program": "dft", "energy_above_hull_meV_per_atom": 15, "magnetic_order": "none"}, "notes_on_the_results": {"notes": ["The undoped crystal's own electrons and holes change the coefficient by 10 μV/K or more up to 10²¹ per cm³ at 300 K, up to 10²¹ at 600 K and up to 10²¹ at 900 K, and the second set's often at heavier doping and lower temperature too. Those values hang on the overlap, and on giving electrons and holes the same relaxation time. r²SCAN can close a real gap. HSE06 gives these bands a gap of 0.43 eV.", "The bands have an overlap of 0.22 eV, against an overlap of 0.22 eV without spin–orbit coupling. A narrow gap or an overlap can change much with the method, and these results with it.", "Within 0.3 eV of their top, the valence bands have maxima at a point near k = (0.04, 0.04, 0) (one valley), at Γ (one valley, 0.02 eV lower) and at Γ (one valley, 0.24 eV lower). Here k is in the reciprocal axes of the conventional cell. Valleys with a barrier of under 15 meV between them count as one.", "If the real crystal has a gap, even HSE06 may leave it too narrow or closed, since the structure was relaxed without one, which can move the bonds that set it.", "The undoped values hang on the overlap, and the coefficient above all on the assumption that electrons and holes have the same relaxation time. At 300, 600 and 900 K the two sets disagree even in its sign, so the bands alone don't settle it.", "The highest power factor is sought among the dopings of 10¹⁷ to 10²¹ per cm³ that give the coefficient the carriers' own sign, and leave the Fermi level within 0.5 eV of the overlap. At 300, 600 and 900 K it is still rising at one of those limits. At 300, 600 and 900 K its coefficient is under 100 μV/K in size, so the carriers' own conduction of heat would leave a poor thermoelectric."]}, "run_times": {"this_property": ["r²SCAN+SOC single point with band energies, 4 runs (8 atoms, 392 k-points): from 25 s (bands at 30 k-points) to 2.1 min (bands at 253 k-points) on 16 vCPUs, summing to 5.5 min.", "BoltzTraP2, band interpolation and Boltzmann transport (8 atoms, 12 bands, 610 irreducible k-points): 11 s on 4 vCPUs (AMD EPYC).", "BoltzTraP2, band interpolation and search for valleys (8 atoms, 12 bands, 610 irreducible k-points): 10 s on 4 vCPUs (AMD EPYC).", "Together these used 89 vCPU-minutes."]}}